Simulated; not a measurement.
{"formula": "NaInS2", "space_group": "R-3m", "property": "spin–orbit splittings at the band edges", "method": {"name": "r²SCAN with spin–orbit coupling", "program": "dft", "known_error": "In our tests on 11 semiconductors with no atom heavier than tellurium, r²SCAN's split-off energies were typically 5% under the measured ones (in Carrier and Wei, arXiv:cond-mat/0403409), while its gaps are usually too narrow, and its spin splittings have had only one test against measurement (Sakano et al., arXiv:1205.3005)."}, "notes": ["The bands, and so the gap, were made self-consistent with spin–orbit coupling, with no atom moved.", "The crystal has an inversion, which with time reversal keeps every level twofold, so no band's spins are split.", "Coordinates of k are in the reciprocal axes of the conventional cell.", "The remaining notes are on the crystal's structure and ground state.", "The gap in r²SCAN is typically 20 to 30% too narrow, by our tests."], "caution": "The crystal's structure or ground state is in some doubt; see the notes after the results.", "values": {"r²SCAN_gap_without_the_coupling_eV": 2.31, "r²SCAN_gap_with_the_coupling_eV": 2.31, "valence_top_at": "near k = (0, 0.14, 0.94)", "conduction_bottom_at": "zone-boundary point k = (0, 0.5, 1)", "valence_spin_splitting_meV": 0, "valence_spin_splitting_coefficient_α_eV_Å": 0, "conduction_spin_splitting_meV": 0, "conduction_spin_splitting_coefficient_α_eV_Å": 0}, "measured": ["Measured: band gap 2.3 eV."], "structure": {"cell": {"a": 3.822, "c": 19.915}, "sites": [["Na", "3a", 0, 0, 0], ["In", "3b", 0, 0, 0.5], ["S", "6c", 0, 0, 0.24]], "relaxed_in": "r²SCAN", "starting_structure": "a measured one from the Crystallography Open Database"}, "ground_state": {"method": "r²SCAN", "program": "dft", "energy_above_hull_meV_per_atom": 0, "magnetic_order": "none"}, "notes_on_the_results": {"notes": ["Without the coupling, neither edge is a threefold level that lies clear of the other bands, so no split-off energy is given.", "The remaining notes are on the crystal's structure and ground state.", "Learned potentials relaxed some other structures of this formula and put them higher, and DFT didn't calculate them, so one may still be lower."]}, "run_times": {"this_property": ["r²SCAN+SOC single point with band energies (4 atoms, 108 k-points, with a search for the band edges over many further k-points): 11 s on 4 vCPUs (AMD EPYC)."]}}